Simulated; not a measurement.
{"formula": "Cu15Nb2V3Se20", "space_group": "P-42m", "property": "refractive index and optical absorption", "method": {"name": "r²SCAN by independent particles, moved to HSE06's gap, without excitons, local fields, phonons or spin–orbit coupling", "program": "dft", "known_error": "In our tests on 54 crystals with direct gaps over 1.2 eV, it missed the refractive index measured below the gap by 3% on average, while Abbe numbers were about a quarter too high, and absorption near the edge was often only half the measured."}, "notes": ["The onsets share the error of HSE06's gap. In our tests on nine compounds of Cu with an early transition metal, HSE06 was usually too wide, by 0.3 eV on average, and in two such oxides of Ag it was within 0.25.", "The remaining notes are on the crystal's structure and ground state.", "r²SCAN puts Cu's and Ag's filled d levels too high, so such a compound's gap is typically 0.6 to 1.1 eV too narrow, and can close."], "structure": {"cell": {"a": 5.615, "c": 28.05}, "sites": [["Cu", "1a", 0, 0, 0], ["Cu", "2f", 0.5, 0, 0.5], ["Cu", "2g", 0, 0, 0.2023], ["Cu", "2g", 0, 0, 0.4008], ["Cu", "4m", 0, 0.5, 0.1012], ["Cu", "4m", 0, 0.5, 0.3016], ["Nb", "2g", 0, 0, 0.1013], ["V", "1c", 0, 0, 0.5], ["V", "2g", 0, 0, 0.3016], ["Se", "4n", 0.2416, 0.2416, 0.2535], ["Se", "4n", 0.2419, 0.2419, 0.4519], ["Se", "4n", 0.2419, 0.2419, 0.6503], ["Se", "4n", 0.2508, 0.2508, 0.0505], ["Se", "4n", 0.2513, 0.2513, 0.8482]], "relaxed_in": "r²SCAN", "starting_structure": "a guess, made by putting other elements into another crystal's structure, and relaxing or resizing it with learned potentials"}, "values": {"refractive_index_at_long_wavelengths": 2.79, "electronic_permittivity": 7.79, "refractive_index_at_589_nm": 3.37, "refractive_index_at_589_nm_by_polarisation": {"across c": 3.38, "along c": 3.35}, "birefringence_at_long_wavelengths": 0.003, "birefringence_at_589_nm": 0.025, "abbe_number": null, "onset_of_direct_absorption_at_1_per_μm_eV": 2.24, "onset_above_band_gap_eV": 0.48, "onset_of_direct_absorption_at_10_per_μm_eV": 2.35, "direct_absorption_at_589_nm_per_μm": 0.065, "efficiency_of_an_ideal_solar_cell_0.5_μm_thick_by_direct_absorption_percent": 13.9}, "ground_state": {"method": "r²SCAN", "program": "dft", "energy_above_hull_meV_per_atom": 0, "magnetic_order": "none"}, "notes_on_the_results": {"notes": ["Every transition is moved up by 0.67 eV, which makes the least direct gap 1.94 eV, as in HSE06. The band gap in HSE06 is 1.77 eV, and without phonons nothing is absorbed between the two. The calculated cell is nearly 5 copies of a smaller one, whose bands it folds together, so the least direct gap here may be an indirect gap of that smaller cell.", "The transition across r²SCAN's least direct gap, at A in this cell's folded zone, is forbidden or nearly so: its Kane energy 2|p|²/m is under 0.01 eV. The first transition at that point whose mean Kane energy is 1 eV or more lies 0.78 eV higher.", "Direct absorption that is under 1 per μm, but can still matter in a thick piece, begins at the least direct gap of 1.94 eV.", "The polarisations' onsets lie close together: their spread, from where one reaches 1 per μm to where all do, is 0.03 eV.", "Up to 9 eV, the mean ε₂, smoothed by 0.1 eV, has peaks of 8.6 at 3.1 eV, 10 at 3.8 eV, 7.2 at 6.0 eV and 5.4 at 8.0 eV.", "Light of 589 nm lies above the direct gap, so the index there is the real part of a complex one, which we haven't tested and which can change fast with the wavelength. The mean index doesn't rise from 656 nm to 486, where it is 3.17 and 3.11, so it has no Abbe number.", "Sunlight (AM1.5G) offers 20.6 mA/cm² above the band gap of 1.77 eV, of which a film 500 nm thick on a mirror, with no reflection at its front, absorbs 10.4 by direct transitions. With only the radiative loss of a perfect absorber with that gap, a film's efficiency would be 13.9%."]}, "run_times": {"this_property": ["HSE06 single point with band energies (40 atoms, 9 k-points, bands at 5 k-points): 74 s on 32 vCPUs (Intel Xeon).", "r²SCAN single point with independent-particle optics (40 atoms, 25 k-points, 525 bands, k·p interpolation between the k-points): 8.7 min on 4 vCPUs (Intel Xeon).", "r²SCAN single point with independent-particle optics (40 atoms, 25 k-points, 1 k-point for the optics, 82 empty bands): 2.5 min on 16 vCPUs (Intel Xeon).", "Together these used 1.9 vCPU-hours."]}}